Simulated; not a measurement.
{"formula": "C5H8N4O3", "space_group": "P2_1", "property": "band gap", "method": {"name": "HSE06, without phonons or spin–orbit coupling, but for the values that name the coupling", "program": "dft", "known_error": ""}, "notes": ["HSE06's band edges were sought on its k-mesh, at points where the ground state's bands lie at or near their edges, and where its own levels pointed to a narrower gap. So a place that symmetry doesn't fix is usually taken from those bands, and is only rough.", "Coordinates of k are in the reciprocal axes of the conventional cell."], "caution": "The crystal's structure or ground state is in some doubt; see the notes after the results.", "values": {"band_gap_eV": 3.47, "gap_type": "indirect", "valence_top_at": "Γ", "conduction_bottom_at": "zone-boundary point k = (0.5, 0.5, −0.5)", "least_direct_gap_eV": 3.95, "least_direct_gap_at": "near k = (0.08, 0.11, −0.11)", "band_gap_with_spin_orbit_eV": 3.47}, "structure": {"cell": {"a": 3.525, "b": 9.967, "c": 10.132, "beta": 93.22}, "sites": [["C", "2a", -0.0106, 0, 0.3448], ["C", "2a", 0.0779, 0.1364, 0.3458], ["C", "2a", 0.1571, 0.6556, 0.8808], ["C", "2a", 0.1792, 0.4449, 0.7692], ["C", "2a", 0.2553, 0.5205, 0.8829], ["H", "2a", 0.0538, 0.9412, 0.4327], ["H", "2a", 0.0801, 0.8294, 0.9802], ["H", "2a", 0.0646, 0.3103, 0.2322], ["H", "2a", 0.2657, 0.7007, 0.0755], ["H", "2a", 0.2502, 0.3391, 0.7695], ["H", "2a", 0.3355, 0.1487, 0.5291], ["H", "2a", 0.3876, 0.4786, 0.9723], ["H", "2a", 0.3291, 0.2974, 0.4379], ["O", "2a", 0.1236, 0.4768, 0.1868], ["O", "2a", 0.3759, 0.6616, 0.2624], ["O", "2a", 0.4606, 0.4776, 0.3737], ["N", "2a", -0.0004, 0.2089, 0.2334], ["N", "2a", 0.2194, 0.7407, 0.9835], ["N", "2a", 0.2308, 0.2028, 0.4506], ["N", "2a", 0.3204, 0.539, 0.2745]], "relaxed_in": "r²SCAN+rVV10", "starting_structure": "a measured one from the Crystallography Open Database"}, "ground_state": {"method": "r²SCAN+rVV10", "program": "dft", "energy_above_hull_meV_per_atom": 312, "band_gap_eV": 2.64, "magnetic_order": "none"}, "notes_on_the_results": {"notes": ["Spin–orbit coupling doesn't change the gap in r²SCAN on this structure, and so is taken not to change HSE06's.", "The remaining notes are on the crystal's structure and ground state.", "The crystal's relaxation moved far from the starting structure.", "Its volume ends 8% smaller than in the measured structure from which it began. The calculation leaves out thermal and zero-point expansion."]}, "run_times": {"this_property": ["HSE06 single point with band energies (40 atoms, 45 k-points, bands at 8 k-points): 31 s on 16 vCPUs (AMD EPYC).", "r²SCAN single point (40 atoms, 32 k-points): 15 s on 4 vCPUs (AMD EPYC).", "r²SCAN single point (40 atoms, 108 k-points): 16 s on 16 vCPUs (AMD EPYC).", "r²SCAN single point with band energies, 2 runs (40 atoms, 32 k-points): 12 s (bands at 35 k-points) and 17 s (bands at 87 k-points) on 16 vCPUs (AMD EPYC).", "r²SCAN+SOC single point with band energies (40 atoms, 32 k-points, with a search for the band edges over many further k-points): 78 s on 16 vCPUs (AMD EPYC).", "Together these used 42 vCPU-minutes.", "Of these, the runs added for a study of the band edges with spin–orbit coupling (methods run: r²SCAN, r²SCAN+SOC) used 34 vCPU-minutes.", "A calculation may also rest on runs that weren't added for it."]}}